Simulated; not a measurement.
{"formula": "K2TeOF4", "space_group": "Cmcm", "property": "electronic permittivity and Born charges", "method": {"name": "HSE06 perturbation theory, with the ions held, on the structure from r²SCAN", "program": "dft", "known_error": "In our tests of HSE06 on 19 crystals without moments, the electronic permittivity was typically 2% from the measured one, and at worst 35% too low."}, "notes": ["The indices and the reflectance, at normal incidence, hold well below the gap and above the vibrations, and the polarisability is by Clausius and Mossotti's relation. A single permittivity is a mean over directions, and the single index and the reflectance follow from the mean electronic permittivity. The principal indices are listed lowest first, and the birefringence is their spread.", "Tensors have x along a and y in the plane of a and b, and a Born tensor is that of the atom at its site's listed position, with a row for each direction of the field. An element's sites are numbered in the structure's order.", "The values leave out spin–orbit coupling.", "The remaining notes are on the crystal's structure and ground state.", "The gap of a halide in r²SCAN is typically 25 to 35% too narrow, by our tests."], "caution": "Some of these results are doubtful; see the notes after them.", "structure": {"cell": {"a": 6.257, "b": 13.48, "c": 6.638}, "sites": [["K", "4c", 0, 0.0616, 0.25], ["K", "4c", 0, 0.7463, 0.25], ["Te", "4c", 0, 0.3943, 0.25], ["O", "4c", 0, 0.2612, 0.25], ["F", "16h", 0.2401, 0.3892, 0.0346]], "relaxed_in": "r²SCAN", "starting_structure": "a calculated one from the Materials Project"}, "values": {"electronic_permittivity": 2.25, "refractive_index": 1.5, "principal_refractive_indices": [1.476, 1.512, 1.516], "birefringence": 0.039, "reflectance_below_the_gap": 0.04, "electronic_polarisability_Å3_per_formula_unit": 9.85, "electronic_permittivity_tensor": [[2.3, 0, 0], [0, 2.18, 0], [0, 0, 2.29]], "born_charges_e": [{"site": "K1", "mean": 1.32, "tensor": [[1.36, 0, 0], [0, 1.31, 0], [0, 0, 1.3]]}, {"site": "K2", "mean": 1.17, "tensor": [[1.24, 0, 0], [0, 1.08, 0], [0, 0, 1.2]]}, {"site": "Te", "mean": 3.52, "tensor": [[4.18, 0, 0], [0, 2.31, 0], [0, 0, 4.08]]}, {"site": "O", "mean": -1.24, "tensor": [[-1.02, 0, 0], [0, -1.71, 0], [0, 0, -0.98]]}, {"site": "F", "mean": -1.2, "tensor": [[-1.44, 0.1, 0.76], [-0.04, -0.75, 0.07], [0.8, -0.05, -1.4]]}]}, "ground_state": {"method": "r²SCAN", "program": "dft", "energy_above_hull_meV_per_atom": 9, "magnetic_order": "none"}, "notes_on_the_results": {"notes": ["The structure's stability wasn't tested in HSE06. In r²SCAN a vibration at Γ is imaginary, at 57i cm⁻¹."]}, "run_times": {"this_property": ["HSE06 single point (16 atoms, 3×3×3 k-mesh): 10 s on 16 vCPUs (AMD EPYC).", "HSE06 DFPT permittivity and Born charges with their ground state (16 atoms, 3×3×3 k-mesh, further k-points of its own for the field's response): 47 s on 32 vCPUs (Intel Xeon).", "Together these used 28 vCPU-minutes."]}}